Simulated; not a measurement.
{"formula": "BaLa2Mn3O9", "space_group": "P-3c1", "property": "Bader charges", "method": {"name": "r²SCAN+U (U = 1.7 eV on Mn), with Bader's analysis of the density", "program": "our DFT code", "known_error": "In our tests on over 100 crystals, our DFT code's and VASP's mean charges of an element differed by 0.01 e in the median, and by about 0.3 e at most, in perchlorates, where our DFT code's match a calculation with all the electrons."}, "notes": ["A Bader charge is not an oxidation state: in a salt it's usually smaller, and in an alloy it also counts how the atoms share the space.", "Our own script averages the atoms' charges, and gives any maximum of the density on a bond between two like atoms of a non-metal or metalloid to those atoms.", "Electrons between the atoms, as in an electride, count as an atom's unless the density has a maximum there.", "The remaining notes are on the crystal's structure and ground state.", "r²SCAN+U can choose the wrong magnetic order, or give one to a crystal that really has none."], "caution": "The crystal's structure or ground state is in some doubt; see the notes after the results.", "values": {"mean_charges_e": {"Ba": 1.56, "La": 2.17, "Mn": 1.86, "O": -1.27}, "mean_basin_volumes_Å3": {"Ba": 19.8, "La": 17.5, "Mn": 7.1, "O": 11.5}}, "structure": {"cell": {"a": 5.554, "c": 13.479}, "sites": [["Ba", "2a", 0, 0, 0.25], ["La", "4d", "1/3", "2/3", 0.083], ["Mn", "2b", 0, 0, 0], ["Mn", "4d", "1/3", "2/3", 0.3329], ["O", "6f", 0.4821, 0, 0.25], ["O", "12g", 0.1225, 0.3401, 0.9226]], "relaxed_in": "r²SCAN+U (U = 1.7 eV on Mn)", "starting_structure": "a calculated one from the Alexandria database"}, "ground_state": {"method": "r²SCAN+U", "program": "our DFT code", "energy_above_hull_meV_per_atom": 3, "magnetic_order": "ferromagnetic", "kind_of_order_is_decided_in_this_method": false}, "notes_on_the_results": {"notes": ["The remaining notes are on the crystal's structure and ground state.", "The Mn ions lie on a symmetry axis and, by a rough count from the net moment, may have their d level partly filled, and no run started from a Jahn–Teller distortion that alternates from ion to ion. So r²SCAN+U could have missed a gap that needs such a distortion, or an order of the orbitals or charges.", "The crystal comes out as a metal with its U, which suits insulators: a U favours moments, and an order of charges or orbitals that would open a gap can be missed."]}, "run_times": {"this_property": ["Our DFT code, r²SCAN+U single point with Bader charges (30 atoms, 243 k-points, spin-polarised): 54 s on 16 vCPUs (AMD EPYC)."]}}